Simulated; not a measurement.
{"formula": "TiPt6Cu5", "space_group": "Cmmm", "property": "optical response and colour of a metal", "method": {"name": "r²SCAN", "program": "dft", "known_error": "In our tests on 21 metals, its reflectance near 633 nm missed the measured one by 4 percentage points in the median, but by 19 to 28 in copper, TiN and AuAl₂, and in an earlier test by 38 in VN."}, "notes": ["The spectrum is that of independent particles, without local fields or spin–orbit coupling. The free electrons' damping isn't calculated, but taken as 0.1 eV. The transitions between bands are smeared by 0.1 eV, and their lifetimes, which would smooth peaks and dips, are left out.", "A reflectance is a flat surface's at normal incidence, and the colour is that of its mirror reflection in daylight. They and ε are means over polarisations. The film is free-standing and has that mean ε, and the sunlight is AM1.5G. The sphere is far smaller than the wavelength, and a value for a range is a mean over photon energy.", "r²SCAN puts the filled d bands of Cu too high, so any transitions from them begin too low, in a true metal by some tenths of an eV.", "The lowest plasmon is taken as the first energy at which ε₁ rises through zero with an ε₂ under 2, or under 5 if that zero is sharp."], "structure": {"cell": {"a": 3.904, "b": 11.707, "c": 7.206}, "sites": [["Ti", "2a", 0, 0, 0], ["Pt", "4l", 0, 0.5, 0.2439], ["Pt", "8n", 0, 0.1668, 0.2521], ["Cu", "2d", 0, 0, 0.5], ["Cu", "4i", 0, 0.3291, 0], ["Cu", "4j", 0, 0.3374, 0.5]], "relaxed_in": "r²SCAN", "starting_structure": "a calculated one from the Alexandria database"}, "values": {"unscreened_plasma_energy_of_free_electrons_eV": 5.25, "least_unscreened_plasma_energy_over_polarisations_eV": 5.01, "polarisation_of_plasmon_and_onset": "along a", "lowest_plasmon_eV": null, "interband_onset_eV": null, "reflectance_percent": {"450 nm": 61, "550 nm": 62, "633 nm": 60, "650 nm": 60}, "permittivity_at_633_nm": {"ε1": -2.7, "ε2": 27}, "interband_ε2": {"0.5 eV": 77, "0.75 eV": 51, "1 eV": 41, "1.25 eV": 34, "1.5 eV": 33, "2 eV": 27, "3 eV": 17, "5 eV": 6.1}, "plasmonic_quality_−ε1/ε2_at_633_nm": 0.1, "colour_CIELAB": {"L*": 83, "a*": -1, "b*": 0, "C*": 1}, "sunlight_absorbed_by_an_opaque_piece_percent": 34, "daylight_through_a_10_nm_film_percent": 16, "width_of_hyperbolic_range_eV": 0.0, "absorption_of_a_small_sphere_in_water_um2_per_um3": {"400 to 700 nm": 12, "700 to 1350 nm": 4.1}, "mean_interband_ε2_from_800_to_2500_nm": 44}, "ground_state": {"method": "r²SCAN", "program": "dft", "energy_above_hull_meV_per_atom": 0, "magnetic_order": "none"}, "notes_on_the_results": {"notes": ["The free electrons' plasma energy is 5.25 eV (5.6 along a, 5.1 along b and 5.0 along c). The plasmon is given for light polarised along a, where the crystal conducts best. That polarisation's ε₁ first rises through zero at 9.33 eV, but with an ε₂ of 3.2 that is too damped to count as a plasmon. With such a loss a zero counts only if its width is under a fifth of its energy, and this one's width is more than that energy. That polarisation has no plasmon up to 24 eV.", "For light polarised along a, the ε₂ of the transitions between bands is already over 1 at 0.3 eV, the lowest energy that is looked at, so no onset is given.", "At 633 nm, by axis, ε is −2.5 + 30i along a, −6.1 + 23i along b and 0.47 + 27i along c. Depending on the polarisation, it reflects 61% along a, 61% along b and 58% along c, a contrast of 3 points.", "The absorption of a small sphere of it in water has no strong, clear peak between 0.5 and 5 eV, but rises to 83 μm² per μm³ by 5 eV. The sphere's plasmon needs ε₁ near −3.5 and a small ε₂.", "From 7.34 eV to 8 eV, the highest that is looked at, ε₁ is negative for one polarisation and positive for another, and that is the widest of several such stretches. But to count as hyperbolic it has to be larger in size than ε₂ in both, and no such range is 0.05 eV wide. Within that stretch it comes nearest at 7.52 eV, where ε is −0.30 + 4.1i along a, −0.07 + 4.1i along b and 0.22 + 4.0i along c."]}, "run_times": {"this_property": ["r²SCAN single point with independent-particle optics (12 atoms, 400 k-points, 197 bands, k·p interpolation between the k-points): 4.1 min on 4 vCPUs (AMD EPYC)."]}}